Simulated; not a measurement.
{"formula": "ZnNi(CN)4", "space_group": "P4_2/mcm", "property": "Seebeck coefficient against doping and temperature", "of": {"carriers": "electrons"}, "method": {"name": "Boltzmann equation at a constant relaxation time, on HSE06's bands with spin–orbit coupling, as our own script fitted them to its levels and r²SCAN's", "program": "The DFT code and BoltzTraP2 26.3.1", "known_error": "In our only tests with gaps over 1 eV in r²SCAN, on three oxides and TiCoSb, whose gaps reach 2.2 eV, it fell short of all 14 measured coefficients, typically by a third. Our checks add no k-points between the lines that a note describes, so a value can occasionally be off by several times what they show, above all where many bands cross near an edge, as in a supercell."}, "notes": ["Each mass is that of one parabolic band with as many electrons and the same conductivity or Seebeck coefficient.", "While one sign of carrier conducts, the coefficient depends on how the relaxation time changes with energy, and not on its length. The second set of values has scattering in proportion to the density of states, which in doped crystals missed measurements by more, nearly always falling short, and sometimes had the wrong sign.", "Doping only moves the Fermi level in the static crystal's bands, which is crude at 10²¹ per cm³. Phonon drag and polarons are left out, and whether the crystal can be so doped or so heated isn't calculated.", "The remaining notes are on the crystal's structure and ground state.", "The gap in r²SCAN is typically 20 to 30% too narrow, by our tests."], "caution": "Some of these results are doubtful; see the notes after them.", "structure": {"cell": {"a": 5.231, "c": 12.982}, "sites": [["Zn", "2b", 0, 0, 0.25], ["Ni", "2c", 0.5, 0.5, 0], ["C", "8o", 0.3242, 0.3242, 0.0989], ["N", "8o", 0.2108, 0.2108, 0.1603]], "relaxed_in": "r²SCAN", "starting_structure": "a calculated one from the Open Quantum Materials Database"}, "values": {"net_doping_per_cm3": [1e+18, 1e+19, 1e+20, 1e+21], "seebeck_coefficient_microvolt_per_K": {"300 K": [-683, -485, -288, -102], "600 K": [-751, -553, -355, -162], "900 K": [-790, -592, -393, -198]}, "seebeck_coefficient_with_scattering_by_density_of_states_microvolt_per_K": {"300 K": [-650, -452, -257, -74], "600 K": [-730, -532, -334, -149], "900 K": [-809, -611, -414, -234]}, "seebeck_coefficient_by_axis_microvolt_per_K": {"a": {"300 K": [-686, -487, -290, -101], "600 K": [-748, -550, -352, -156], "900 K": [-783, -584, -386, -189]}, "c": {"300 K": [-609, -411, -219, -153], "600 K": [-839, -641, -449, null], "900 K": [null, null, null, null]}}, "conductivity_over_relaxation_time_1e18_per_ohm_m_s": {"300 K": [0.0084, 0.084, 0.82, 7.3], "600 K": [0.0063, 0.063, 0.62, 5.5], "900 K": [0.005, 0.05, 0.5, 4.5]}, "conductivity_over_relaxation_time_by_axis_1e18_per_ohm_m_s": {"a": {"300 K": [0.012, 0.12, 1.2, 11], "600 K": [0.0091, 0.091, 0.9, 7.9], "900 K": [0.0071, 0.071, 0.7, 6.3]}, "c": {"300 K": [0.00086, 0.0085, 0.074, 0.36], "600 K": [0.00065, 0.0065, 0.065, null], "900 K": [null, null, null, null]}}, "fermi_level_above_the_conduction_band_bottom_eV": {"300 K": [-0.15, -0.09, -0.03, 0.06], "600 K": [-0.35, -0.23, -0.11, 0.03], "900 K": [-0.57, -0.39, -0.21, -0.02]}, "conductivity_mass_in_electron_masses": {"300 K": [3.4, 3.4, 3.4, 3.9], "600 K": [4.5, 4.5, 4.5, 5.1], "900 K": [5.6, 5.6, 5.7, 6.2]}, "seebeck_mass_in_electron_masses": {"300 K": [4.3, 4.3, 4.3, 3.7], "600 K": [3.7, 3.7, 3.7, 3.4], "900 K": [3.3, 3.3, 3.3, 3.1]}, "highest_power_factor_over_relaxation_time_1e10_W_per_m_K2_s": {"300 K": 9.5, "600 K": 15, "900 K": 18}, "doping_at_that_power_factor_per_cm3": {"300 K": 4e+20, "600 K": 8e+20, "900 K": 1e+21}, "seebeck_coefficient_at_that_power_factor_microvolt_per_K": {"300 K": -171, "600 K": -183, "900 K": -198}, "gap_of_these_bands_eV": 5.25}, "ground_state": {"method": "r²SCAN", "program": "dft", "energy_above_hull_meV_per_atom": 239, "magnetic_order": "none"}, "notes_on_the_results": {"notes": ["The bands are r²SCAN's, corrected by a fit to HSE06's own levels at 48 k-points. Near the edges the fit misses a point that is left out of it by about 18 meV, on average.", "The bands have a gap of 5.25 eV, against a gap of 3.42 eV in r²SCAN with spin–orbit coupling.", "The sums count the calculated bands' states within 1.2 eV of the band edges, with BoltzTraP2's limit on the Fermi function's argument (fd._FD_XMAX) set to 60. For the second set, our script finds the mean squared velocity at each energy in bins of 0.005 meV, on up to eight randomly shifted k-meshes.", "BoltzTraP2 interpolated the bands from 243 k-points that symmetry leaves distinct, and misses further points near the edges by about 1 meV. The crystal's lattice planes lie up to 13.0 Å apart, so each k-point near a band edge was put on a line of 16 across the zone, at right angles to those planes. As a check, the sums were repeated with lines of half as many, and with a Fourier series that is smoother from one line to the next, each time with other random shifts. That changes the given tables of Seebeck coefficients and conductivities by 4% or less, with a coefficient's size taken as at least 86 μV/K and at most 500. Any that it changes by over 5%, or doesn't give, is null, as is an axis's coefficient wherever its conductivity is. So is any mass or power factor that rests on one, or itself changes by over 10%, or whose best doping isn't settled.", "The values without an axis are for grains of all orientations side by side. It can conduct under 5% as well along c as it does at best, so the coefficient there is of little use.", "The highest power factor is sought among the dopings of 10¹⁷ to 10²¹ per cm³ that give the coefficient the carriers' own sign, and leave the Fermi level within 0.5 eV of the gap. At 900 K it is still rising at one of those limits."]}, "run_times": {"this_property": ["r²SCAN+SOC single point with band energies, 4 runs (20 atoms, 32 k-points): from 11 s (bands at 6 k-points) to 26 s (bands at 57 k-points) on 16 vCPUs (AMD EPYC), summing to 68 s.", "Gaussian-process model of a hybrid's correction to the bands, 4 runs: 1 s each on 4 vCPUs (Intel Xeon), summing to 4 s.", "HSE06+SOC single point with band energies, 4 runs (20 atoms, 16 k-points, light settings): from 54 s (bands at 9 k-points) to 84 s (bands at 12 k-points) on 32 vCPUs, summing to 4.3 min.", "r²SCAN+SOC single point with band energies, 2 runs (20 atoms, 32 k-points): 63 s (bands at 95 k-points) and 84 s (bands at 96 k-points) on 16 vCPUs (Intel Xeon).", "BoltzTraP2, band interpolation and Boltzmann transport, 3 runs (20 atoms, 12 bands): from 23 s (135 irreducible k-points) to 27 s (243 irreducible k-points) on 4 vCPUs (Intel Xeon), summing to 76 s.", "Together these used 3.4 vCPU-hours."]}}